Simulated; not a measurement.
{"formula": "Fe5Rh6Ge", "space_group": "P2/m", "property": "electric field gradients and quadrupole couplings", "method": {"name": "r²SCAN", "program": "dft", "known_error": "In our tests on 74 crystals, none a known magnet or with a U, 83 quadrupole couplings lay typically 10% from the measured ones, but small ones can be far off, and in four salts with nearly degenerate d orbitals Fe's Mössbauer splittings were mostly 1.6 to 3 times too large."}, "notes": ["The gradients are for atoms at rest. Vzz is the tensor's principal value of largest size. A coupling is the size of eQVzz/h, for the isotope's tabulated quadrupole moment Q (Stone, IAEA, INDC(NDS)-0833, 2021). A site's number counts its element's sites in the structure's order.", "The gradients are those of the magnetic state, whose order, uneven filling of the orbitals or slight distortion can give a site a gradient or an asymmetry that the structure's symmetry forbids. Where it makes a site's atoms differ, the largest is given. An NQR line leaves out the hyperfine field of that order, which would split it.", "The remaining notes are on the crystal's structure and ground state.", "r²SCAN puts the magnetic metals Cr, Fe and Co too low in energy beside many of their compounds, so one that has been made can seem unstable, most of all where that element is among its competing phases.", "r²SCAN can give a metal moments that are too large, or that the real one lacks, and can choose the wrong order."], "caution": "Some of these results are doubtful; see the notes after them.", "structure": {"cell": {"a": 4.298, "b": 5.815, "c": 6.657, "beta": 104.69}, "sites": [["Fe", "1a", 0, 0, 0], ["Fe", "2m", 0.3561, 0, 0.6562], ["Fe", "2n", 0.3565, 0.5, 0.6538], ["Rh", "2j", 0.5, 0.2504, 0], ["Rh", "4o", 0.1323, 0.2508, 0.3215], ["Ge", "1b", 0, 0.5, 0]], "relaxed_in": "r²SCAN", "starting_structure": "a calculated one from the Alexandria database"}, "values": {"sites": {"Fe1": {"Vzz_1e21_V_per_m2": 2.92, "asymmetry": 0.37}, "Fe2": {"Vzz_1e21_V_per_m2": -0.7, "asymmetry": 0.6}, "Fe3": {"Vzz_1e21_V_per_m2": 1.85, "asymmetry": 0.41}, "Rh1": {"Vzz_1e21_V_per_m2": 3.25, "asymmetry": 0.23}, "Rh2": {"Vzz_1e21_V_per_m2": 2.09, "asymmetry": 0.1}, "Ge": {"Vzz_1e21_V_per_m2": -2.15, "asymmetry": 0.86, "Vzz_axis": "at 35° to its shortest bond (to Rh)", "isotope": "73Ge", "quadrupole_coupling_size_MHz": 10.2, "highest_NQR_line_MHz": 1.59}}}, "ground_state": {"method": "r²SCAN", "program": "dft", "energy_above_hull_meV_per_atom": 5, "magnetic_order": "ferromagnetic"}, "notes_on_the_results": {"notes": ["By Löwdin's projections, Ge's p orbital along the axis of Vzz holds 1.03 electrons, and the two across it 1.02 each on average. These counts move charge from anions to cations, so they compare only between sites with like neighbours, and to about 0.03 electron. In our tests an imbalance of under 0.2 electron followed the gradient poorly.", "At Fe1, Fe2, Fe3, Rh1 and Rh2, a coarser mesh of k-points may change the gradient by up to a quarter, or by 0.04 × 10²¹ V/m² where it is small.", "Where the asymmetry is near 1, Vzz's sign and axis say little.", "The remaining notes are on the crystal's structure and ground state.", "The ground state leaves out spin–orbit coupling, which is strong on Rh, and can change or remove the moments, and with them the order and any gap."]}, "run_times": {"this_property": ["r²SCAN single point with electric field gradients, 2 runs (12 atoms, spin-polarised): 70 s (540 k-points) and 2.1 min (1,170 k-points) on 16 vCPUs (AMD EPYC).", "r²SCAN single point (12 atoms, 540 k-points, spin-polarised): 68 s on 16 vCPUs (AMD EPYC).", "Together these used 71 vCPU-minutes."]}}